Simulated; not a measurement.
{"formula": "CsSrUBr6", "space_group": "P-31c", "property": "Bader charges", "method": {"name": "r²SCAN+U (U = 1 eV on uranium), with Bader's analysis of the density", "program": "our DFT code", "known_error": "In our tests on over 100 crystals, our DFT code's and VASP's mean charges of an element differed by 0.01 e in the median, and by about 0.3 e at most, in perchlorates, where our DFT code's match a calculation with all the electrons."}, "notes": ["A Bader charge is not an oxidation state: in a salt it's usually smaller, and in an alloy it also counts how the atoms share the space.", "Our own script averages the atoms' charges, and gives any maximum of the density on a bond between two like atoms of a non-metal or metalloid to those atoms.", "The values leave out spin–orbit coupling.", "The remaining notes are on the crystal's structure and ground state.", "The ground state's moments on uranium are the spins alone, without the orbital moments that spin–orbit coupling brings. The real moments on uranium, and their order, may be quite different, or they may vanish.", "In our tests on UO₂, CeO₂ and CeF₃, the gap in r²SCAN+U was about 1 to 3 eV too narrow (against the measured gaps in Chen and Kaltsoyannis, J. Phys. Chem. C 126, 11426, 2022; Lukens et al., Chemical Science, 2023; and Itoh et al., Journal of Luminescence, 2009).", "With spin–orbit coupling a gap in r²SCAN+U is usually too narrow, so it needn't be nearer the real one than the gap without.", "r²SCAN+U can choose the wrong magnetic order, or give one to a crystal that really has none."], "caution": "The crystal's structure or ground state is in some doubt; see the notes after the results.", "values": {"mean_charges_e": {"Cs": 0.89, "Sr": 1.6, "U": 2.03, "Br": -0.75}, "mean_basin_volumes_Å3": {"Cs": 41.5, "Sr": 19.8, "U": 23.1, "Br": 45.3}}, "structure": {"cell": {"a": 7.856, "c": 15.382}, "sites": [["Cs", "2b", 0, 0, 0], ["Sr", "2c", "1/3", "2/3", 0.25], ["U", "2d", "2/3", "1/3", 0.25], ["Br", "12i", 0.0115, 0.3822, 0.6399]], "relaxed_in": "r²SCAN+U (U = 1 eV on uranium)", "starting_structure": "a calculated one from the Alexandria database"}, "ground_state": {"method": "r²SCAN+U", "program": "our DFT code", "energy_above_hull_meV_per_atom": 31, "magnetic_order": "ferromagnetic", "kind_of_order_is_decided_in_this_method": false}, "notes_on_the_results": {"notes": ["The basins leave out 13% of the cell, where the density is under 0.001 electrons per bohr³.", "The remaining notes are on the crystal's structure and ground state.", "The magnetic order is undecided, since the lowest states are too close to rank with confidence. The spins lie 7.9 Å or more apart and hardly couple, so they would be paramagnetic at all but the lowest temperatures."]}, "run_times": {"this_property": ["Our DFT code, r²SCAN+U single point with Bader charges (18 atoms, 75 k-points, spin-polarised): 51 s on 16 vCPUs (Intel Xeon)."]}}